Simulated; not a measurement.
{"formula": "Eu2ZnGa", "space_group": "Fm-3m", "property": "orbital make-up of the electronic states", "method": {"name": "r²SCAN, with Löwdin's projections of the states", "program": "our DFT code", "known_error": "In our tests on 61 crystals, our DFT code and VASP agreed within 0.05 eV on a centre and 1 point on a share nine times in ten, but another choice of orbitals often changes a share by 10 to 60% of itself, and typically moves a centre by 0.1 eV, or by 0.3 for an early metal's d and 0.7 for a metal's p."}, "notes": ["Our DFT code projects the states on free atoms' orbitals, made orthogonal by Löwdin's method, and our own script averages over energy, so counts and shares are approximate.", "A shell's centre is the mean energy of the middle 80% of its filled states, over all its element's atoms, and its marks are the means around their 10% and 90% points. Its count includes its share of the bonds, so a formally empty shell has one too.", "In our tests against measurement (in arXiv:1505.05245 and arXiv:2007.11150), r²SCAN put the d states of Zn and Cd 1.6 to 3.2 eV too high.", "Energies are from the Fermi level, and states are counted down to −12 eV, or −17 for Eu 5d, Zn 3d, Ga 4s and Ga 4p. A shell may have gaps between its marks, so its centre is a mean and needn't be a level. Weight in a distant band can pull a mark far out, and the centre too.", "Densities of states are of both spins, and are converged to about 5%, except beside narrow peaks and in dips. Those at the Fermi level are averaged over about 0.1 eV, so beside a steep edge they take in its tail.", "The rest of the states lies in shells that aren't named, such as most elements' outer s, or in no orbital, as between the atoms. Most metals' empty p shells aren't projected on, so their neighbours' counts and shares take in part of that weight.", "The d shell of Eu is wide enough to take in part of the neighbours' states, so its weight in the filled states and at the Fermi level can be too high.", "These states are calculated without spin–orbit coupling, which would split Eu 4f.", "The remaining notes are on the crystal's structure and ground state.", "r²SCAN puts Eu's filled 4f levels too high, which narrows the gap of a compound of divalent Eu or closes it, and its volume can be 5% too small.", "r²SCAN can choose the wrong magnetic order in a metal."], "caution": "The crystal's structure or ground state is in some doubt; see the notes after the results.", "values": {"filled_shells": {"Eu 5d": {"electrons_per_atom": 1.8, "centre_eV": -2.19, "lower_mark_eV": -5.5, "upper_mark_eV": -0.4}, "Eu 4f": {"electrons_per_atom": 6.8, "centre_eV": -0.5, "lower_mark_eV": -0.7, "upper_mark_eV": -0.4}, "Zn 3d": {"electrons_per_atom": 10.0, "centre_eV": -7.31, "lower_mark_eV": -7.4, "upper_mark_eV": -7.3}, "Ga 4s": {"electrons_per_atom": 1.2, "centre_eV": -5.93, "lower_mark_eV": -6.8, "upper_mark_eV": -4.1}, "Ga 4p": {"electrons_per_atom": 2.2, "centre_eV": -1.33, "lower_mark_eV": -3.5, "upper_mark_eV": -0.3}}, "states_at_the_fermi_level_per_eV_per_atom": 0.73, "mean_states_per_eV_per_atom_in_ranges_from_the_fermi_level": {"−1.5 to 0 eV": 2.89, "−0.3 to 0 eV": 1.07, "0 to 0.3 eV": 0.7, "0 to 1.5 eV": 0.59}, "shares_at_the_fermi_level_percent": {"Eu 4f": 31, "Eu 5d": 31, "Ga 4p": 29, "Ga 4s": 1, "the rest": 8}, "states_at_the_fermi_level_per_eV_per_atom_of_its_element": {"Eu 5d": 0.45, "Eu 4f": 0.45, "Zn 3d": 0.007, "Ga 4s": 0.032, "Ga 4p": 0.85}}, "structure": {"cell": {"a": 7.454}, "sites": [["Eu", "8c", 0.25, 0.25, 0.25], ["Zn", "4a", 0, 0, 0], ["Ga", "4b", 0.5, 0.5, 0.5]], "relaxed_in": "r²SCAN", "starting_structure": "a calculated one from the Materials Project"}, "ground_state": {"method": "r²SCAN", "program": "our DFT code", "energy_above_hull_meV_per_atom": 3, "magnetic_order": "antiferromagnetic"}, "notes_on_the_results": {"notes": ["Within 1.5 eV of the Fermi level the density of states, per eV and atom and averaged over about 0.1 eV, is highest (12.68) at −0.50 eV. It stays above half of that from −0.62 to −0.38 eV. Within 1.5 eV of the Fermi level it is lowest (0.40) at +1.45 eV.", "The remaining notes are on the crystal's structure and ground state.", "In its magnetic order, a distortion strains the crystal by up to 0.7%, which is averaged out in the structure that is given."]}, "run_times": {"this_property": ["Our DFT code, r²SCAN single point with density of states (8 atoms, 245 k-points, 1,521-point k-mesh for the density of states, spin-polarised): 30 s on 16 vCPUs (Intel Xeon)."]}}